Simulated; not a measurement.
{"formula": "Bi2ZnB2O7", "space_group": "Pba2", "property": "the elastic constants, and the bulk, shear and Young's moduli, in HSE06+D3", "method": {"name": "small strains in HSE06, starting from the crystal as relaxed in HSE06+D3", "program": "dft", "run_in": "HSE06+D3", "as_run": ["The DFT code strained the relaxed crystal in HSE06+D3. Its stresses are corrected for a coarse k-mesh by runs of r²SCAN+rVV10."], "in_general": "The crystal is relaxed in HSE06, with D3 dispersion if its ground state is in HSE06+D3 or has layers, chains or molecules, and strained slightly along each independent direction, in its magnetic order. Each cell's atoms are relaxed on a coarse k-mesh, and r²SCAN's change of stress on a fine one corrects for that, except in magnetic, correlated or nearly gapless insulators. The moduli are Hill's means at 0 K. The DFT code relaxes the crystal and each strained cell's atoms, and gives the stresses. Our own scripts combine them and fit the constants."}, "notes": ["The DFT code strained the relaxed crystal in HSE06+D3. Its stresses are corrected for a coarse k-mesh by runs of r²SCAN+rVV10."], "values": {"bulk_modulus_in_HSE06+D3_in_GPa": 111, "shear_modulus_in_HSE06+D3_in_GPa": 52, "Young's_modulus_in_HSE06+D3_in_GPa": 135}, "structure": {"cell": {"a": 10.752, "b": 10.916, "c": 4.866}, "sites": [["Bi", "4c", 0.0149, 0.1869, 0], ["Bi", "4c", 0.1795, 0.5319, -0.003], ["Zn", "4c", 0.241, 0.2593, 0.5095], ["B", "4c", 0.0149, 0.6275, 0.4532], ["B", "4c", 0.1162, 0.9803, 0.4973], ["O", "2a", 0, 0, 0.6217], ["O", "2b", 0, 0.5, 0.3639], ["O", "4c", 0.0216, 0.642, 0.75], ["O", "4c", 0.0865, 0.2983, 0.3282], ["O", "4c", 0.1301, 0.6726, 0.3103], ["O", "4c", 0.1354, 0.0229, 0.2412], ["O", "4c", 0.1983, 0.9158, 0.6472], ["O", "4c", 0.1993, 0.1735, 0.8427]], "relaxed_in": "HSE06+D3", "starting_structure": "a measured one from the Crystallography Open Database"}, "notes_on_the_results": {"notes": ["Elastic constants in GPa (atoms relaxed under strains of about 1%, x along a and y in the plane of a and b): C₁₁ = 182, C₁₂ = 72.4, C₁₃ = 77.5, C₂₂ = 145, C₂₃ = 96.1, C₃₃ = 192, C₄₄ = 62.9, C₅₅ = 61.5, C₆₆ = 50.9.", "A polycrystal, by Hill's mean: bulk modulus 111 GPa, shear modulus 51.9 GPa, Young's modulus 135 GPa, Poisson's ratio 0.30.", "Held at the hybrid's lattice and not its own, and with its atoms relaxed, r²SCAN+rVV10 gives a bulk modulus of 117 GPa and a shear modulus of 49.9 GPa."]}, "run_times": {"this_calculation": ["r²SCAN+rVV10 relaxation in a fixed cell for the elastic constants, 7 runs (48 atoms, 32 k-points): from 6.0 min (10 steps) to 17 min (12 steps) on 16 vCPUs (Intel Xeon), summing to 67 min.", "HSE06+D3 relaxation in a fixed cell for the elastic constants, 6 runs (48 atoms, 4 k-points): from 8.4 min to 33 min (both of those: 9 steps) on 16 vCPUs, summing to 93 min.", "r²SCAN+rVV10 single point for the elastic constants, 6 runs (48 atoms, 4 k-points): 25 to 28 s each on 4 vCPUs (AMD EPYC), summing to 2.8 min.", "r²SCAN+rVV10 single point for the elastic constants, 6 runs (48 atoms, 32 k-points): 19 to 29 s each on 16 vCPUs (AMD EPYC), summing to 2.2 min.", "Together these used 43 vCPU-hours."]}}